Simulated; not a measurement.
{"formula": "RbK2TlBr6", "space_group": "R3", "property": "spin–orbit splittings at the band edges", "method": {"name": "r²SCAN with spin–orbit coupling", "program": "dft", "known_error": "In our tests on 11 semiconductors with no atom heavier than tellurium, r²SCAN's split-off energies were typically 5% under the measured ones (in Carrier and Wei, arXiv:cond-mat/0403409), while its gaps are usually too narrow, and its spin splittings have had only one test against measurement (Sakano et al., arXiv:1205.3005)."}, "notes": ["The bands, and so the gap, were made self-consistent with spin–orbit coupling, with no atom moved.", "Coordinates of k are in the reciprocal axes of the conventional cell.", "The remaining notes are on the crystal's structure and ground state.", "The gap of a halide in r²SCAN+rVV10 is typically 25 to 35% too narrow, by our tests."], "values": {"r²SCAN_gap_without_the_coupling_eV": 2.25, "r²SCAN_gap_with_the_coupling_eV": 2.15, "valence_top_at": "near k = (0.42, 0.17, 0.5)", "conduction_bottom_at": "Γ", "valence_spin_splitting_meV": 24, "valence_spin_splitting_coefficient_α_eV_Å": 0.16, "conduction_spin_splitting_meV": 0, "conduction_spin_splitting_coefficient_α_eV_Å": "under 0.05"}, "structure": {"cell": {"a": 8.068, "c": 20.17}, "sites": [["Rb", "3a", 0, 0, 0], ["K", "3a", 0, 0, 0.2065], ["K", "3a", 0, 0, 0.7217], ["Tl", "3a", 0, 0, 0.5123], ["Br", "9b", 0.0045, 0.7302, 0.5966], ["Br", "9b", 0.0675, 0.3626, 0.104]], "relaxed_in": "r²SCAN+rVV10", "starting_structure": "a calculated one from the Alexandria database"}, "ground_state": {"method": "r²SCAN+rVV10", "program": "dft", "energy_above_hull_meV_per_atom": 45, "magnetic_order": "none"}, "notes_on_the_results": {"notes": ["Without the coupling, neither edge is a threefold level that lies clear of the other bands, so no split-off energy is given.", "Spins at the valence edge: the band's two branches lie 24 meV apart. The edge lies 0.130 Å⁻¹ from the zone-boundary point k = (0.5, 0, 0.5), where time reversal makes them meet, and 8.3 meV higher than the band there. Near that point they part by 2αk, with a linear coefficient α of 0.16 eV Å roughly along [0 2 −1], 0.09 roughly along [1 −2 −1], and next to nothing at right angles to both. The spins keep mostly to one axis, roughly along [3 1 0]. Their component along it makes up 93% of their squared length, with each direction of k weighted by its splitting squared. The points that are equivalent to it, or nearly, have other axes, and over them all the share is 46%. Rashba's pattern makes up 55% of the spins' squared length, with the same weights.", "Spins at the conduction edge: the band's two branches lie within 1 meV of each other. Near Γ they have no splitting that is linear in k, or one with a coefficient under 0.05 eV Å. The fit gives about 0.020, which is too small to be resolved here."]}, "run_times": {"this_property": ["r²SCAN single point, 2 runs (10 atoms): 7 s (3×3×3 k-mesh) and 10 s (5×5×5 k-mesh) on 4 vCPUs.", "r²SCAN single point with band energies, 2 runs (10 atoms, 3×3×3 k-mesh): 8 s (bands at 18 k-points) and 14 s (bands at 43 k-points) on 4 vCPUs (AMD EPYC).", "r²SCAN+SOC single point with band energies (10 atoms, 3×3×3 k-mesh, with a search for the band edges over many further k-points): 13 s on 16 vCPUs (AMD EPYC).", "Together these used 6.1 vCPU-minutes."]}}